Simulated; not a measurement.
{"formula": "CuNiF5", "space_group": "Immm", "property": "effective masses", "method": {"name": "r²SCAN+U without spin–orbit coupling or phonons, as the bare bands' conductivity masses, averaged over each edge's carriers at 300 K", "program": "The DFT code and BoltzTraP2 26.3.1"}, "notes": ["A carrier's mass is the harmonic mean over directions.", "The distance to the next band is the least at one k-point, among the states within 0.1 eV of the edge.", "The masses are averaged over magnetic domains.", "The moments are held in their order, which a real crystal may have lost at 300 K. Another order, even of nearly the same energy, can halve or double a heavy mass.", "Values are capped at 50 mₑ. A heavier mass is only rough, and the interpolation's noise can make it far too light.", "These masses can depend strongly on the U, and with the same U two codes differed by a quarter in one of our tests. Real carriers in such a crystal may hop as small polarons, which are left out.", "The remaining notes are on the crystal's structure and ground state.", "r²SCAN+U can choose the wrong magnetic order, or give one to a crystal that really has none."], "caution": "Some of these results are doubtful; see the notes after them.", "values": {"electron_mass_mₑ": 7.9, "electron_masses_by_direction_mₑ": {"along c": 5.2, "along b": 9.5, "along a": 12}, "electron_density_of_states_mass_mₑ": 13, "effective_density_of_conduction_states_at_300_K_per_cm3": 1.2e+21, "distance_to_the_next_conduction_band_of_its_spin_eV": 0.05, "hole_mass_mₑ": 6.5, "hole_masses_by_direction_mₑ": {"along c": 2.6, "along b": 18, "along a": "over 50"}, "hole_density_of_states_mass_mₑ": 10, "effective_density_of_valence_states_at_300_K_per_cm3": 8.2e+20, "distance_to_the_next_valence_band_of_its_spin_eV": 0.02}, "structure": {"cell": {"a": 3.607, "b": 6.17, "c": 7.53}, "sites": [["Cu", "2a", 0, 0, 0], ["Ni", "2c", 0.5, 0.5, 0], ["F", "2b", 0, 0.5, 0.5], ["F", "4g", 0, 0.3079, 0], ["F", "4i", 0, 0, 0.2492]], "relaxed_in": "r²SCAN+U (U = 2.4 eV on Ni)", "starting_structure": "a calculated one from the Alexandria database"}, "ground_state": {"method": "r²SCAN+U", "program": "dft", "energy_above_hull_meV_per_atom": 78, "magnetic_order": "antiferromagnetic"}, "notes_on_the_results": {"notes": ["Holes: 2.59 mₑ along c, 17.8 along b and 51 along a, with a harmonic mean of 6.49. Their density-of-states mass, with all bands and valleys, is 10.2 mₑ. At the edge's own wavevector, the next band of its spin lies 0.10 eV lower. Among the states within 0.1 eV of the edge, that vertical distance falls to about 0.02 eV.", "The gap of these bands, 1.48 eV, is well under HSE06's, 2.57, but HSE06 can overstate the gaps of such compounds, so either may be the nearer.", "The magnetic cell is twice as large as the crystal's primitive cell. That folds the bands, so the next band can be the same one, brought from another wavevector.", "The remaining notes are on the crystal's structure and ground state.", "In its magnetic order, a distortion strains the crystal by up to 0.3% and shifts atoms by up to 0.02 Å, which is averaged out in the structure that is given.", "The crystal has moments on Cu, which has no U, and in our tests on such compounds the gap in r²SCAN+U was typically a third of HSE06's."], "on_the_method": {"known_error": "We have no test on magnets or on bands as narrow as its electrons' and holes', whose masses depend strongly on the functional and the U, and whose real carriers often hop as small polarons."}}, "run_times": {"this_property": ["r²SCAN+U single point with band energies, 6 runs (14 atoms, 243 k-points, spin-polarised): from 11 s (bands at 1 k-point) to 39 s (bands at 320 k-points) on 16 vCPUs (AMD EPYC), summing to 2.4 min.", "BoltzTraP2, band interpolation and Boltzmann transport (14 atoms, 12 bands, 626 irreducible k-points): 10 s on 4 vCPUs (AMD EPYC).", "Together these used 39 vCPU-minutes."]}}